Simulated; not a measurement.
{"formula": "Ba2(NO3)(OH)3", "space_group": "P-62m", "property": "Seebeck coefficient against doping and temperature", "of": {"carriers": "electrons"}, "method": {"name": "Boltzmann equation at a constant relaxation time, on r²SCAN's bands with spin–orbit coupling", "program": "The DFT code and BoltzTraP2 26.3.1", "known_error": "In our only tests with gaps over 1 eV in r²SCAN, on three oxides and TiCoSb, whose gaps reach 2.2 eV, it fell short of all 14 measured coefficients, typically by a third."}, "notes": ["BoltzTraP2 interpolated the bands from 52 k-points that symmetry leaves distinct, and misses further points near the edges by about 1 meV.", "Each mass is that of one parabolic band with as many electrons and the same conductivity or Seebeck coefficient.", "The values without an axis are for grains of all orientations side by side.", "While one sign of carrier conducts, the coefficient depends on how the relaxation time changes with energy, and not on its length. The second set of values has scattering in proportion to the density of states, which in doped crystals missed measurements by more, nearly always falling short, and sometimes had the wrong sign.", "Doping only moves the Fermi level in the static crystal's bands, which is crude at 10²¹ per cm³. Phonon drag and polarons are left out, and whether the crystal can be so doped or so heated isn't calculated.", "The remaining notes are on the crystal's structure and ground state.", "The gap in r²SCAN is typically 20 to 30% too narrow, by our tests."], "caution": "Some of these results are doubtful; see the notes after them.", "structure": {"cell": {"a": 6.94, "c": 3.809}, "sites": [["Ba", "2c", "1/3", "2/3", 0], ["N", "1a", 0, 0, 0], ["H", "3g", 0.3092, 0, 0.5], ["O", "3f", 0.8194, 0, 0], ["O", "3g", 0.4484, 0, 0.5]], "relaxed_in": "r²SCAN", "starting_structure": "a measured one from the Crystallography Open Database"}, "values": {"net_doping_per_cm3": [1e+18, 1e+19, 1e+20, 1e+21], "seebeck_coefficient_microvolt_per_K": {"300 K": [-680, -482, -288, -119], "600 K": [-761, -563, -365, -173], "900 K": [-790, -591, -393, -194]}, "seebeck_coefficient_with_scattering_by_density_of_states_microvolt_per_K": {"300 K": [-608, -410, -218, -70], "600 K": [-722, -524, -328, -152], "900 K": [-772, -573, -376, -185]}, "seebeck_coefficient_by_axis_microvolt_per_K": {"a": {"300 K": [-642, -443, -247, -56], "600 K": [-698, -499, -300, -96], "900 K": [-723, -525, -326, -120]}, "c": {"300 K": [-712, -515, -321, -151], "600 K": [-789, -591, -393, -196], "900 K": [-809, -610, -412, -210]}}, "conductivity_over_relaxation_time_1e18_per_ohm_m_s": {"300 K": [0.005, 0.05, 0.48, 3.8], "600 K": [0.0034, 0.034, 0.34, 3.0], "900 K": [0.0027, 0.027, 0.27, 2.5]}, "conductivity_over_relaxation_time_by_axis_1e18_per_ohm_m_s": {"a": {"300 K": [0.0035, 0.035, 0.33, 1.9], "600 K": [0.0016, 0.016, 0.15, 1.0], "900 K": [0.00091, 0.0091, 0.088, 0.67]}, "c": {"300 K": [0.0081, 0.081, 0.8, 7.6], "600 K": [0.0071, 0.071, 0.71, 6.8], "900 K": [0.0063, 0.063, 0.63, 6.1]}}, "fermi_level_above_the_conduction_band_bottom_eV": {"300 K": [-0.14, -0.08, -0.02, 0.06], "600 K": [-0.35, -0.23, -0.11, 0.02], "900 K": [-0.57, -0.39, -0.21, -0.02]}, "conductivity_mass_in_electron_masses": {"300 K": [5.6, 5.6, 5.8, 7.4], "600 K": [8.2, 8.3, 8.4, 9.5], "900 K": [10, 10, 10, 11]}, "seebeck_mass_in_electron_masses": {"300 K": [4.2, 4.2, 4.3, 4.5], "600 K": [4.0, 4.0, 4.0, 3.8], "900 K": [3.3, 3.3, 3.3, 3.0]}, "highest_power_factor_over_relaxation_time_1e10_W_per_m_K2_s": {"300 K": 5.8, "600 K": 8.9, "900 K": 9.3}, "doping_at_that_power_factor_per_cm3": {"300 K": 5e+20, "600 K": 9e+20, "900 K": 1e+21}, "seebeck_coefficient_at_that_power_factor_microvolt_per_K": {"300 K": -162, "600 K": -185, "900 K": -194}, "gap_of_these_bands_eV": 3.21}, "ground_state": {"method": "r²SCAN", "program": "dft", "energy_above_hull_meV_per_atom": 0, "magnetic_order": "none"}, "notes_on_the_results": {"notes": ["The electrons are so heavy that they may hop rather than move in bands, which the calculation assumes.", "The bands have a gap of 3.21 eV, against a gap of 3.24 eV without spin–orbit coupling.", "Within 0.3 eV of their bottom, the conduction bands have minima at A (one valley). Valleys with a barrier of under 15 meV between them count as one.", "The highest power factor is sought among the dopings of 10¹⁷ to 10²¹ per cm³ that give the coefficient the carriers' own sign, and leave the Fermi level within 0.5 eV of the gap. At 900 K it is still rising at one of those limits."]}, "run_times": {"this_property": ["r²SCAN+SOC single point with band energies, 2 runs (12 atoms, 96 k-points): 8 s (bands at 36 k-points) and 10 s (bands at 44 k-points) on 16 vCPUs (AMD EPYC).", "BoltzTraP2, band interpolation and Boltzmann transport (12 atoms, 16 bands, 52 irreducible k-points): 7 s on 4 vCPUs (Intel Xeon).", "BoltzTraP2, band interpolation and search for valleys (12 atoms, 16 bands, 52 irreducible k-points): 3 s on 4 vCPUs (Intel Xeon).", "Together these used 5.5 vCPU-minutes."]}}